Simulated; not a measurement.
{"formula": "LaAl2", "space_group": "Fd-3m", "property": "the elastic constants, and the bulk, shear and Young's moduli, in a hybrid", "method": {"name": "small strains in a hybrid, starting from the crystal as relaxed in r²SCAN0", "program": "dft", "run_in": "r²SCAN0", "as_run": ["The DFT code strained the relaxed crystal in r²SCAN0. Its stresses are corrected for a coarse k-mesh by runs of r²SCAN. r²SCAN has next to no gap there, so that correction is rough. With unscreened exchange a metal's shear constants may be further off."], "in_general": "The crystal is strained slightly along each independent direction, in the hybrid that relaxed it and its own magnetic order. Each cell's atoms are relaxed on a coarse k-mesh, and r²SCAN's change of stress on a fine one corrects for that, except in a magnetic or correlated insulator, or where a strain nearly closes r²SCAN's gap. The moduli are Hill's means at 0 K. The DFT code relaxes the crystal and each strained cell's atoms, and gives the stresses. Our own scripts combine them and fit the constants.", "caveats": ["Those differ slightly, which adds to the error of any difference between the runs, and can by itself fail a check."]}, "caution": "Some of these results are doubtful; see the notes after them.", "structure": {"origin_choice": 2, "cell": {"a": 8.128}, "sites": [["La", "8a", 0.125, 0.125, 0.125], ["Al", "16d", 0.5, 0.5, 0.5]], "relaxed_in": "r²SCAN0", "starting_structure": "a calculated one from the Materials Project"}, "values": {"bulk_modulus_in_GPa": 72, "shear_modulus_in_GPa": 50, "Young's_modulus_in_GPa": 121}, "notes_on_the_results": {"notes": ["The DFT code strained the relaxed crystal in r²SCAN0. Its stresses are corrected for a coarse k-mesh by runs of r²SCAN. r²SCAN has next to no gap there, so that correction is rough. With unscreened exchange a metal's shear constants may be further off.", "Elastic constants in GPa (atoms relaxed under strains of about 2%): C₁₁ = 156, C₁₂ = 29.9, C₄₄ = 42.1.", "A polycrystal, by Hill's mean: bulk modulus 71.9 GPa, shear modulus 49.5 GPa, Young's modulus 121 GPa, Poisson's ratio 0.22.", "With 216 k-points on the coarse mesh in place of 125, the bulk and shear moduli are 73.2 and 47.9 GPa, and single strains' stiffnesses move by up to 8%.", "Held at the hybrid's lattice and not its own, and with its atoms relaxed, r²SCAN gives a bulk modulus of 70.7 GPa and a shear modulus of 48.6 GPa."], "on_the_method": {"caveats": ["With 216 k-points on the coarse mesh in place of 125, the bulk and shear moduli are 73.2 and 47.9 GPa, and single strains' stiffnesses move by up to 8%."]}}, "run_times": {"this_calculation": ["r²SCAN relaxation in a fixed cell for the elastic constants, 3 runs (6 atoms, 12×12×12 k-mesh): from 7 s (1 step) to 25 s (3 steps) on 16 vCPUs (Intel Xeon), summing to 57 s.", "r²SCAN0 relaxation in a fixed cell for the elastic constants, 2 runs (6 atoms, 5×5×5 k-mesh): 1.7 min (3 steps) and 1.8 min (4 steps) on 16 vCPUs (AMD EPYC).", "r²SCAN single point for the elastic constants, 4 runs (6 atoms): from 4 s (5×5×5 k-mesh) to 5 s (6×6×6 k-mesh) on 4 vCPUs (Intel Xeon), summing to 18 s.", "r²SCAN single point for the elastic constants, 2 runs (6 atoms, 12×12×12 k-mesh): 5 to 9 s each on 16 vCPUs.", "r²SCAN0 single point for the elastic constants, 2 runs (6 atoms, 6×6×6 k-mesh): 44 to 71 s each on 16 vCPUs.", "Together these used 1.8 vCPU-hours."]}}